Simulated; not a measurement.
{"step": "Co(CH3CH(CH2)NC(CH3)NCH(CH3)CH3)(iPr-amd)* → Co(iPr-amd)* + CH3CH(CH2)NC(CH3)NCH(CH3)CH3*", "abbreviations": {"iPr-amd": "N,N'-diisopropylacetamidinate, C8H17N2"}, "face": "CoAl(110)", "about": "Part of a network of reactions for the thermal atomic layer deposition of CoAl on itself. The slab was cut from the crystal at rev-vdW-DF2's lattice (a = 2.839 Å), and is 6.2 Å thick, with its lowest 50% of atoms held and Al and Co outermost. It's the face that NiAl and RhAl have lowest in rev-vdW-DF2, and its surface energy is 5% above that of CoAl's own lowest, (210), at the middle of the film's range of chemical potentials. In rev-vdW-DF2's tests of this slab with Cl, CO and an adatom, a finer k-mesh than the energies' moved an energy of adsorption by up to 0.02 eV (0.8%), a wider cell (where the site was the same) by 0.006 eV (0.3%), and more held layers by 0.04 eV (1.9%), where the percentages are of those energies' mean size. The clean slab has no moment in rev-vdW-DF2, but r²SCAN+rVV10 has a magnetic state that is 41 meV an atom lower, which isn't used.", "method": "Plane-wave PAW DFT in our DFT code. rev-vdW-DF2 made the structures and vibrations, from starts that learned potentials proposed, and r²SCAN+rVV10, optB88-vdW and RPBE are single points on those structures. optB88-vdW is close kin to rev-vdW-DF2, so their agreement shows little, and RPBE has no dispersion, so it binds large fragments too weakly. A star marks what is adsorbed. Each fragment is alone in its cell on a clean face, where a film that grows is crowded and rough. Energies are electronic, with no zero-point energy unless they say so. The slab is Al56Co56, with its lowest 56 atoms held, in a cell of 1.60 nm² by 25 Å, with a dipole correction. Its k-mesh is 2×2 shifted for structures and 2×2 shifted for energies, which are extrapolated from a Gaussian smearing of 0.2 eV. Each energy had a search for lower electronic states. rev-vdW-DF2's also tested for a magnet, and the other methods have spin only where it found one. Wavenumbers are with the slab held still, so by the reduced mass the stretch of a bond to one of its atoms is too low, by up to about half where that atom is much the lighter. Reactants and products are each at their lowest found, and apart, from runs that aren't among those timed here. Atoms count as bonded within 1.22 times the sum of their covalent radii plus 0.1 Å, and hollows of different stacking aren't told apart.", "search": "The learned potential PET-MAD began 32 scans, and refined the lowest, which it also tried at 24 other places. Another learned potential climbed from 32 copies of the lowest tops. DFT tried 2 of the lowest paths, and a lower one may exist. Moves between sites and conformers are taken to be faster than the step. One calculator jumped between all these structures, which is the likely cause of any warning on its trajectory's energy.", "known_errors": ["Against 15 barriers of small molecules on Ru, Rh, Ir and NiAl, derived from measurements (three are those of functionals that match molecular beams, one of them RPBE), the mean absolute error was 0.41 eV (46% of the mean size) in rev-vdW-DF2, 0.50 (55%) in r²SCAN+rVV10, 0.35 (39%) in optB88-vdW and 0.16 (18%) in RPBE. On average rev-vdW-DF2 put the 7 from the gas 0.56 eV (77%) too low, the 5 splittings on the surface 0.29 eV (31%) too low and the 3 recombinations 0.28 eV (22%) too high. In rev-vdW-DF2, 29 differences between them of over 0.2 eV (0.87 on average) were 58% off, and 86% had the right sign. So rev-vdW-DF2 missed our pass mark (0.2 eV and 25%, with differences under 50% off and 85% right in sign). RPBE met it. Trends between faces are barely tested. No measured case had a halogen, a precursor or a large ligand, or was on Mo or a silicide.", "In all 26 whole reactions that were checked against tabulated enthalpies (of metal halides, carbonyls and RuO₄), all four methods put the way from the gaseous precursor to the film too far uphill, by a mean 1.6 to 1.9 eV a molecule (47% to 57% of the mean size). Their spread doesn't show this error, and how it's shared among the steps is unknown.", "A random 162 steps were searched again on PET-MAD alone, about three times as hard and from another seed. In rev-vdW-DF2 its top was over 0.1 eV lower (about 14% of a typical barrier) in 24, and that much higher in 11. Only 10 of the lower ones were converged saddles that lead to the products, and those were at most 0.5 eV lower.", "As a test of the program alone, VASP made r²SCAN+rVV10 single points on the same structures for 1099 steps of smaller fragments without spin. Its barriers differed from our DFT code's by a mean 0.004 eV (0.6% of their mean size), and by at most 0.03."], "outcome": "The top is a saddle that was converged on DFT's forces, with a negative curvature along its mode. DFT relaxations from its two sides gave the structures before and after it. Those could stop at 0.05 eV/Å, so either may be a shelf and no true minimum.", "top_above_the_reactants_eV": {"rev-vdW-DF2": 0.93, "r²SCAN+rVV10": 0.73, "optB88-vdW": 1.02, "RPBE": 1.17, "range": "0.44 eV, 46% of their mean size (0.29 eV without RPBE)"}, "reaction_energy_eV": {"rev-vdW-DF2": -0.95, "optB88-vdW": -0.77, "RPBE": -1.05, "signs": "agree"}, "rates": {"about": "By transition-state theory, at kT/h over the highest in free energy of the top and the two sides, with no tunnelling, diffusion or count of equivalent paths. Where two fragments meet, a constant is per site, and is to be multiplied by both coverages. The adsorbate's atoms vibrate harmonically on a rigid slab, with imaginary modes and those under 50 cm⁻¹ raised to that, which understates the entropy of what is loosely bound.", "°C": [200, 300, 400], "forward": {"rev-vdW-DF2_zero_point_change_to_the_top_eV": -0.03, "rev-vdW-DF2_prefactor_over_the_top_at_300_°C_per_s": "2.5e+12", "log10_rate_constant_per_s": {"rev-vdW-DF2": [2.8, 4.5, 5.7], "r²SCAN+rVV10": [4.9, 6.2, 7.1], "optB88-vdW": [1.8, 3.7, 5.0], "RPBE": [0.2, 2.4, 3.9], "range": [4.7, 3.8, 3.2], "range_without_RPBE": [3.1, 2.5, 2.1]}}, "backward": {"rev-vdW-DF2_zero_point_change_to_the_top_eV": 0.03, "rev-vdW-DF2_prefactor_over_the_top_at_300_°C_per_s": "3.5e+12", "log10_rate_constant_per_s": {"rev-vdW-DF2": [-7.7, -4.1, -1.7], "r²SCAN+rVV10": [-8.7, -5.0, -2.4], "optB88-vdW": [-6.8, -3.4, -1.0], "RPBE": [-11.4, -7.2, -4.2], "range": [4.6, 3.8, 3.2], "range_without_RPBE": [1.9, 1.6, 1.4]}}}, "in_rev-vdW-DF2": {"apart": {"Co(CH3CH(CH2)NC(CH3)NCH(CH3)CH3)(iPr-amd)*": "Co to 2 Al and 2 Co; C to 1 Co; N to 1 Al (×2); N to 1 Co (×2)", "Co(iPr-amd)*": "Co to 2 Al and 2 Co; N to 1 Al and 1 Co; H to 1 Co", "CH3CH(CH2)NC(CH3)NCH(CH3)CH3*": "C to 1 Al and 1 Co; H to 1 Co; N to 1 Al and 1 Co (×2); C to 1 Co"}, "along_the_path": {"before": {"eV_against_the_top_on_the_structures_mesh": -0.57, "parting_Co1–N17_Å": 1.96, "bonded": "Co to 2 Al and 2 Co; C to 1 Al and 1 Co; H to 1 Co; N to 1 Al and 1 Co; N to 1 Co (×2)"}, "top": {"eV_against_the_top_on_the_structures_mesh": 0.0, "parting_Co1–N17_Å": 2.42, "bonded": "Co to 2 Al and 2 Co; C to 1 Al and 1 Co; H to 1 Co; N to 1 Al and 1 Co; N to 1 Co (×3)"}, "after": {"eV_against_the_top_on_the_structures_mesh": -0.25, "parting_Co1–N17_Å": 3.44, "bonded": "Co to 2 Al and 2 Co; C to 1 Al and 1 Co; H to 1 Co; N to 1 Al and 1 Co; N to 1 Co (×3)"}}, "at_the_top": {"bonds_to_the_slab_Å": {"Co1–Al(s)": [2.2, 2.44], "Co1–Co(s)": [2.54, 2.56], "C2–Al(s)": [2.12], "C2–Co(s)": [2.12], "H3–Co(s)": [1.75], "N11–Co(s)": [2.08], "N11–Al(s)": [2.13], "N17–Co(s)": [2.21], "N33–Co(s)": [2.03], "N44–Co(s)": [2.04]}, "own_bonds_Å": {"C2–H3": 1.16, "C2–C5": 1.55, "C5–C7": 1.53, "C5–N11": 1.5, "N11–C12": 1.38, "C12–C13": 1.51, "C12–N17": 1.34, "N17–C18": 1.5, "C18–C20": 1.53, "C18–C24": 1.53, "C28–C32": 1.51, "C32–N33": 1.33, "N33–C34": 1.51, "C34–C36": 1.53, "C34–C40": 1.53, "Co1–N44": 2.03, "C32–N44": 1.39, "N44–C45": 1.52, "C45–C47": 1.53, "C45–C51": 1.53}, "bader_charge_e": -2.24, "bader_charges_e": {"Co1": -0.27, "C2": -0.63, "C5": 0.31, "C7": 0.0, "C12": 0.91, "C13": 0.01, "N17": -1.09, "C18": 0.31, "C20": -0.0, "C24": 0.02, "C28": 0.02, "C32": 0.9, "N33": -1.08, "C34": 0.3, "C36": 0.02, "C40": 0.01, "N44": -1.05, "C45": 0.28, "C47": 0.0, "C51": 0.01}, "work_function_eV": {"clean": 5.01, "with_it": 3.31}, "d_band_centre_of_the_bonded_atoms_when_clean_eV": -0.72, "moment_of_the_cell_μB": 1.81, "largest_move_of_a_slab_atom_Å": 0.31, "wavenumbers_cm-1": "110i 59 61 67 80 94 96 108 119 123 125 131 142 146 148 164 172 189 191 197 202 213 216 222 225 234 241 244 252 285 294 296 301 307 315 358 364 367 406 407 415 417 424 434 446 458 490 506 510 533 562 571 581 667 694 741 741 771 798 841 854 872 884 891 897 900 922 931 934 943 975 978 990 994 999 1001 1023 1091 1097 1097 1101 1112 1113 1116 1120 1133 1137 1146 1173 1235 1253 1264 1279 1305 1306 1313 1321 1327 1332 1338 1340 1342 1344 1352 1354 1355 1361 1365 1372 1405 1407 1409 1411 1414 1419 1422 1425 1428 1432 1434 1435 1438 1443 1449 1452 1457 1463 1465 1472 2356 2762 2810 2852 2864 2878 2891 2910 2918 2930 2936 2938 2940 2954 2966 2972 2976 2978 2984 2989 2991 2994 2996 2998 3004 3012 3014 3015 3020 3034 3070 3103 3118", "structure_Å": "Co1 0.00 0.00 1.58; C2 -4.14 3.31 1.48; H3 -3.97 4.45 1.58; H4 -5.12 3.17 1.98; C5 -3.04 2.66 2.36; H6 -2.92 3.36 3.20; C7 -3.42 1.32 2.97; H8 -3.52 0.54 2.19; H9 -2.65 0.99 3.68; H10 -4.38 1.40 3.51; N11 -1.72 2.58 1.64; C12 -0.62 2.82 2.42; C13 -0.77 3.75 3.60; H14 0.20 4.13 3.93; H15 -1.37 4.62 3.28; H16 -1.27 3.28 4.46; N17 0.56 2.31 2.04; C18 1.72 2.33 2.98; H19 2.42 1.64 2.48; C20 2.48 3.66 3.13; H21 3.47 3.45 3.57; H22 2.65 4.13 2.14; H23 1.99 4.40 3.77; C24 1.38 1.72 4.34; H25 0.78 0.80 4.21; H26 2.30 1.45 4.87; H27 0.82 2.40 5.00; C28 2.32 -1.56 4.19; H29 2.75 -2.55 4.40; H30 2.97 -0.82 4.65; H31 1.35 -1.51 4.68; C32 2.19 -1.33 2.70; N33 3.22 -0.84 2.01; C34 4.55 -0.67 2.69; H35 5.22 -0.48 1.83; C36 4.75 0.61 3.50; H37 4.20 0.64 4.45; H38 5.82 0.69 3.74; H39 4.49 1.49 2.90; C40 5.13 -1.92 3.37; H41 4.82 -2.84 2.85; H42 6.23 -1.87 3.29; H43 4.88 -2.00 4.44; N44 1.00 -1.69 2.09; C45 0.04 -2.63 2.80; H46 -0.57 -2.98 1.94; C47 0.66 -3.90 3.39; H48 1.52 -4.24 2.79; H49 -0.10 -4.70 3.36; H50 0.98 -3.78 4.44; C51 -0.96 -1.95 3.73; H52 -0.54 -1.57 4.67; H53 -1.45 -1.11 3.20; H54 -1.75 -2.67 3.98; Al(s) -1.48 -1.09 -0.03; Al(s) 1.01 0.59 -0.28; Co(s) -1.41 1.37 -0.03; Co(s) 0.91 -1.85 0.06; Al(s) -3.75 2.10 -0.21; Co(s) -3.82 4.62 -0.15; Al(s) -1.46 3.85 -0.05; Co(s) 0.91 2.96 -0.04; Co(s) 3.23 -0.34 0.04"}}, "doubts": ["Some of these results are doubtful; see the notes after them."], "notes_on_the_results": {"doubts": ["Co(CH3CH(CH2)NC(CH3)NCH(CH3)CH3)(iPr-amd)* has a moment, but r²SCAN+rVV10 would make the whole slab a magnet. So that method ran without spin, and its energy includes rev-vdW-DF2's change with spin, of -0.19 eV.", "Co(iPr-amd)* has a moment, but r²SCAN+rVV10 would make the whole slab a magnet. So that method ran without spin, and its energy includes rev-vdW-DF2's change with spin, of -0.46 eV.", "Co(iPr-amd)* had the program's warning on its electronic state: unconfirmed state.", "The top has a moment, but r²SCAN+rVV10 would make the whole slab a magnet. So that method ran without spin, and its energy includes rev-vdW-DF2's change with spin, of -0.11 eV.", "The top had the program's warning on its electronic state: unconfirmed state."]}, "run_times": ["a search for a fragment's poses with the learned potential PET-MAD (166 atoms): 1,916 s on 16 vCPUs (Intel Xeon).", "a search for a step's saddles with the learned potential PET-MAD (166 atoms): 5,801 s on 16 vCPUs (Intel Xeon).", "rev-vdW-DF2 search for a saddle and its ends in our DFT code, with the learned potential PET-MAD choosing the steps, 2 runs (166 atoms): 2,025 to 6,464 s each on 16 vCPUs (AMD EPYC, Intel Xeon).", "rev-vdW-DF2 relaxation of a slab in our DFT code (112 atoms): 90 s on 16 vCPUs (AMD EPYC).", "rev-vdW-DF2 single point on a slab in our DFT code, with a search for lower electronic states, 4 runs (112 to 166 atoms): 39 to 1,144 s each on 16 vCPUs (AMD EPYC, Intel Xeon).", "r²SCAN+rVV10 single point on a slab in our DFT code, with a search for lower electronic states, 2 runs (112 to 166 atoms): 217 to 229 s each on 16 vCPUs (AMD EPYC).", "optB88-vdW single point on a slab in our DFT code, with a search for lower electronic states, 2 runs (112 to 166 atoms): 59 to 2,734 s each on 16 vCPUs (AMD EPYC).", "RPBE single point on a slab in our DFT code, with a search for lower electronic states, 2 runs (112 to 166 atoms): 37 to 2,619 s each on 16 vCPUs (AMD EPYC, Intel Xeon).", "searches for saddles and their ends with a learned potential, and not DFT (166 atoms): 45 s on one shared H100.", "rev-vdW-DF2 force constants of an adsorbate by finite differences in our DFT code, 9 runs (166 atoms): 1,593 to 5,768 s each on 16 vCPUs (AMD EPYC, Intel Xeon)."]}